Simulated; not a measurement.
{"formula": "YPdF6", "space_group": "P-1", "property": "a calculation that gave no result", "of": {"calculation": "magnetocrystalline anisotropy", "settings": {"functional": "r2SCAN", "self-consistent": false}}, "method": {"name": "magnetocrystalline anisotropy, for the crystal as relaxed in r²SCAN", "program": "dft"}, "notes": ["The remaining notes are on the crystal's structure and ground state.", "r²SCAN can choose the wrong magnetic order, or give one to a crystal that really has none."], "caution": "The crystal's structure or ground state is in some doubt; see the notes after the results.", "structure": {"cell": {"a": 5.112, "b": 5.278, "c": 5.704, "alpha": 90.11, "beta": 115.66, "gamma": 117.79}, "sites": [["Y", "1a", 0, 0, 0], ["Pd", "1g", 0, 0.5, 0.5], ["F", "2i", 0.141, 0.4034, 0.2605], ["F", "2i", 0.1497, 0.2711, 0.7364], ["F", "2i", 0.4885, 0.8925, 0.7518]], "relaxed_in": "r²SCAN", "starting_structure": "a calculated one from the Alexandria database"}, "ground_state": {"method": "r²SCAN", "program": "dft", "energy_above_hull_meV_per_atom": 108, "magnetic_order": "antiferromagnetic"}, "notes_on_the_results": {"notes": ["The anisotropy is not settled, since second variation couldn't be solved, and self-consistent runs alone aren't made for an order of so low a symmetry. The finest k-mesh has 48 points, with a smearing of 0.05 eV.", "The remaining notes are on the crystal's structure and ground state.", "The crystal's relaxation began in space group R-3 with 8 atoms in the primitive cell, and didn't keep that symmetry.", "Without a U, the gap in r²SCAN of a compound with moments on an open d shell can be several times too narrow."]}, "run_times": {"this_calculation": ["r²SCAN single point with force-theorem magnetic anisotropy, stopped by an error (16 atoms, 48 k-points, spin-polarised): 27 s on 16 vCPUs (AMD EPYC).", "r²SCAN single point (16 atoms, 48 k-points, spin-polarised): 13 s on 16 vCPUs (AMD EPYC).", "pymatgen, Ewald sums of magnetic dipoles: 1 s on 4 vCPUs (AMD EPYC).", "Together these used 11 vCPU-minutes."]}}